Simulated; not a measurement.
{"material": "amorphous Nb₅₅Si₄₅ oxide", "family": "optical oxide films and glasses", "design": {"base": "Nb", "second": "Si", "second_percent": 45, "third": null, "third_percent": 0, "fourth": null, "fourth_percent": 0}, "nominal_atomic_percent": {"Nb": 16.79, "O": 69.47, "Si": 13.74}, "method": "One cell of this glass, which learned potentials quenched from the melt and DFT then relaxed. One cell's values scatter about the glass's. Springs kept the hot anions from pairing. So fast a quench leaves more disorder than a real glass has, and the composition may really crystallise or unmix. VASP then calculated the cells in r²SCAN+rVV10 at one k-point, without spin. A cell counts as relaxed if no force is over 0.15 eV/Å. A learned potential proposes how the ions follow a strain or a field, and directions in which it slides are pinned. That can leave one cell's modulus a fifth too high. The moduli are Voigt's averages, an upper bound. Neighbours are counted within 1.32 times the cation's usual distance to its three nearest anions, and their means are over the cations. The mean bond length averages each kind of bond's median. The formation energy is from the elements' crystals and molecules, whose runs had their own cutoff and k-meshes, with no correction. The electrons' responses are plain r²SCAN's. The spectrum is of independent electrons on a finer mesh, with the empty bands raised by HSE06's shift. Tauc's line is fitted where α is 30,000 to 200,000 per cm, and no gap is given where it ends well below the cells' lowest transitions. The index is at 633 nm, from ε∞ in a finite field, with that spectrum's dispersion.", "check_against_measurements": {"summary": "Against measurements on dense films and bulk glasses of oxides and oxynitrides, this method's mean error, and its root-mean-square error in a change, were: density 1% low and 5% (45 cases); Young's modulus 18% low and 21% (29 cases); index 1% high and 3% (34 cases); dielectric constant κ 3% low and 37% (76 cases); Tauc gap 13% low and 23% (31 cases, and 1 with no value). Over amorphous materials of all sorts, they were 1% high and 2% for 50 bond lengths, and 1% high and 13% for 53 coordination numbers. No formation energy or thermal conductivity was compared.", "properties": {"density": {"bar": "met", "least_change_taken_as_resolved": "12%"}, "Young's modulus": {"bar": "missed, with an error in a change of 21% (23% among films), against a bar of 11% and 64% for predicting no change", "least_change_taken_as_resolved": "26%"}, "refractive index": {"bar": "missed, with an error in a change of 4.1% among films, against a bar of 3.5% and 19% for predicting no change", "least_change_taken_as_resolved": "7%"}, "dielectric constant κ": {"bar": "missed, with an error in a change of 37% (45% among films), against a bar of 15% and 90% for predicting no change", "least_change_taken_as_resolved": "57%"}, "Tauc gap": {"bar": "missed, with an error in a change of 23%, against a bar of 9% and 39% for predicting no change", "least_change_taken_as_resolved": "26%"}, "mean bond length": {"bar": "missed, with an error in a change of 2.7% among films, against a bar of 2% and 22% for predicting no change", "least_change_taken_as_resolved": "4%"}, "mean coordination number": {"bar": "missed, with an error in a change of 13% (15% among films), against a bar of 10% and 69% for predicting no change", "least_change_taken_as_resolved": "17%"}}}, "atoms_in_the_cell": {"Nb": 16, "O": 68, "Si": 14}, "density_g_per_cm3": 3.015, "youngs_modulus_gpa": 52.455, "mean_coordination": 4.7, "mean_bond_length_angstrom": 1.809, "formation_energy_ev_per_atom": -2.882, "static_dielectric_constant": 9.131, "refractive_index": 1.756, "tauc_gap_ev": 4.377, "bulk_modulus_gpa": 29.766, "shear_modulus_gpa": 21.742, "electronic_dielectric_constant": 2.968, "hse06_gap_between_levels_at_gamma_ev": 4.459, "failures": [], "structure_from_the_learned_potential": {"cubic_cell_side_angstrom": 11.741, "positions_angstrom": {"Nb": [[8.359, 6.977, 3.837], [8.86, 7.383, 9.803], [10.624, 9.004, 2.824], [5.915, 10.607, 1.738], [9.275, 0.039, 6.621], [9.161, 2.949, 8.849], [10.411, 4.406, 5.911], [8.654, 0.421, 3.272], [8.175, 3.796, 3.823], [5.877, 4.229, 2.173], [1.955, 10.81, 4.282], [4.078, 1.881, 0.377], [4.773, 7.457, 3.308], [11.582, 4.973, 9.592], [6.566, 7.353, 6.689], [10.315, 8.124, 6.462]], "O": [[9.208, 2.226, 3.54], [10.103, 7.724, 11.186], [10.23, 7.944, 4.435], [5.61, 5.313, 9.541], [10.611, 3.964, 7.723], [6.369, 3.729, 4.152], [7.215, 7.498, 8.33], [5.573, 7.407, 11.192], [3.241, 8.337, 10.738], [6.857, 0.171, 2.869], [7.525, 10.204, 0.879], [7.859, 11.424, 7.93], [2.825, 7.651, 7.247], [6.432, 7.313, 4.388], [0.415, 8.324, 6.773], [5.326, 3.305, 7.967], [9.405, 11.089, 10.945], [2.823, 9.952, 5.789], [3.145, 1.958, 8.483], [3.983, 7.684, 1.562], [4.307, 3.138, 1.716], [8.734, 3.568, 5.751], [10.726, 10.037, 1.22], [7.964, 8.969, 10.333], [4.764, 2.425, 10.469], [3.518, 7.75, 4.657], [1.019, 1.877, 7.089], [7.378, 3.219, 1.945], [5.121, 8.622, 6.542], [4.876, 9.792, 0.358], [0.104, 5.776, 11.32], [9.491, 5.311, 4.195], [1.88, 10.631, 10.967], [9.431, 0.572, 1.518], [8.694, 8.166, 2.525], [0.864, 8.3, 11.625], [7.716, 1.848, 9.508], [11.74, 3.232, 5.148], [5.492, 0.77, 8.533], [4.802, 5.647, 3.084], [1.339, 8.883, 9.076], [7.778, 6.115, 10.731], [10.824, 0.756, 5.656], [9.72, 8.13, 8.213], [5.995, 5.577, 6.899], [3.155, 10.918, 3.044], [1.448, 0.882, 4.689], [11.23, 7.427, 1.823], [8.322, 7.462, 5.89], [11.638, 0.472, 0.088], [7.556, 5.556, 2.788], [1.152, 3.556, 9.224], [1.005, 0.921, 9.514], [9.867, 10.024, 6.38], [0.905, 6.3, 8.596], [2.326, 1.346, 0.045], [5.006, 0.508, 1.024], [9.57, 10.548, 3.518], [10.743, 6.182, 6.322], [5.606, 9.282, 2.949], [10.016, 5.879, 9.293], [5.832, 5.036, 0.45], [8.158, 0.423, 5.243], [0.536, 9.744, 3.608], [9.773, 1.45, 7.928], [10.293, 3.41, 10.203], [6.82, 11.313, 10.387], [7.802, 4.275, 8.367]], "Si": [[10.306, 11.43, 0.508], [7.0, 0.458, 9.048], [1.359, 7.717, 7.952], [3.553, 8.538, 6.114], [4.68, 2.124, 8.833], [1.811, 9.06, 10.598], [1.544, 2.13, 8.575], [4.4, 8.277, 0.099], [1.254, 0.373, 10.997], [7.95, 10.38, 11.044], [11.441, 7.252, 0.223], [6.232, 4.605, 8.216], [6.193, 5.952, 10.91], [0.377, 1.704, 5.629]]}}, "structure_relaxed_by_dft": {"cubic_cell_side_angstrom": 11.779, "positions_angstrom": {"Nb": [[8.387, 7.008, 3.841], [8.884, 7.414, 9.82], [10.675, 9.052, 2.844], [5.974, 10.633, 1.728], [9.294, 0.031, 6.647], [9.185, 2.97, 8.864], [10.438, 4.426, 5.926], [8.697, 0.424, 3.299], [8.21, 3.825, 3.822], [5.906, 4.253, 2.182], [1.948, 10.837, 4.328], [4.105, 1.874, 0.388], [4.799, 7.508, 3.319], [11.604, 5.001, 9.619], [6.59, 7.356, 6.711], [10.339, 8.14, 6.466]], "O": [[9.234, 2.228, 3.575], [10.123, 7.766, 11.206], [10.25, 7.96, 4.444], [5.646, 5.321, 9.572], [10.629, 3.994, 7.743], [6.412, 3.807, 4.186], [7.228, 7.496, 8.357], [5.567, 7.394, 11.239], [3.248, 8.386, 10.798], [6.912, 0.164, 2.859], [7.582, 10.224, 0.87], [7.873, 11.477, 7.956], [2.814, 7.662, 7.255], [6.463, 7.345, 4.391], [0.397, 8.363, 6.804], [5.343, 3.309, 8.008], [9.452, 11.118, 10.991], [2.83, 9.968, 5.816], [3.144, 1.988, 8.518], [4.002, 7.741, 1.578], [4.361, 3.13, 1.728], [8.762, 3.585, 5.766], [10.772, 10.07, 1.233], [7.987, 9.01, 10.335], [4.781, 2.417, 10.513], [3.527, 7.767, 4.661], [0.996, 1.869, 7.128], [7.419, 3.233, 1.978], [5.132, 8.614, 6.557], [4.962, 9.809, 0.341], [0.079, 5.814, 11.345], [9.523, 5.325, 4.215], [1.87, 10.668, 10.993], [9.473, 0.568, 1.541], [8.702, 8.206, 2.539], [0.854, 8.333, 11.648], [7.734, 1.876, 9.527], [11.759, 3.23, 5.178], [5.5, 0.773, 8.579], [4.863, 5.696, 3.056], [1.358, 8.906, 9.103], [7.805, 6.157, 10.771], [10.836, 0.755, 5.677], [9.73, 8.137, 8.217], [6.001, 5.588, 6.915], [3.14, 10.943, 3.079], [1.433, 0.868, 4.724], [11.243, 7.462, 1.818], [8.345, 7.451, 5.907], [11.685, 0.469, 0.107], [7.606, 5.588, 2.77], [1.134, 3.577, 9.243], [1.012, 0.945, 9.567], [9.887, 10.045, 6.399], [0.879, 6.331, 8.615], [2.353, 1.335, 0.053], [5.026, 0.485, 1.019], [9.629, 10.581, 3.532], [10.769, 6.207, 6.345], [5.651, 9.303, 2.939], [10.027, 5.897, 9.321], [5.888, 5.019, 0.445], [8.174, 0.401, 5.266], [0.541, 9.748, 3.647], [9.783, 1.47, 7.935], [10.323, 3.425, 10.221], [6.87, 11.37, 10.427], [7.825, 4.295, 8.37]], "Si": [[10.347, 11.464, 0.522], [7.021, 0.478, 9.083], [1.352, 7.746, 7.974], [3.562, 8.545, 6.127], [4.685, 2.131, 8.872], [1.815, 9.094, 10.632], [1.537, 2.144, 8.606], [4.424, 8.308, 0.103], [1.261, 0.378, 11.045], [7.992, 10.413, 11.072], [11.458, 7.295, 0.214], [6.25, 4.618, 8.233], [6.221, 5.96, 10.944], [0.361, 1.701, 5.661]]}}, "run_times": ["melt and quench on the learned potential PET-MAD-S 1.6 (with VASP's single points, to correct its pressure), 6 runs (98 to 102 atoms): 6,910 to 10,457 s each on 4 vCPUs (AMD EPYC, Intel Xeon).", "r²SCAN+rVV10 relaxation in VASP, 6 runs (98 to 102 atoms): 348 to 1,900 s each on 16 vCPUs (AMD EPYC).", "r²SCAN response to a field in VASP, 4 runs (98 to 102 atoms): 1,791 to 2,999 s each on 16 vCPUs (AMD EPYC, Intel Xeon).", "r²SCAN response to a field in VASP (again, by damped steps, as the Born charges had missed their sum rule), 2 runs (98 atoms): 3,100 to 5,458 s each on 16 vCPUs (AMD EPYC).", "r²SCAN+rVV10 force constants in VASP, 4 runs (98 to 102 atoms): 551 to 763 s each on 16 vCPUs (AMD EPYC).", "r²SCAN+rVV10 elastic constants in VASP, 6 runs (98 to 102 atoms): 782 to 1,632 s each on 16 vCPUs (AMD EPYC, Intel Xeon).", "HSE06 levels in VASP, 4 runs (98 to 102 atoms): 218 to 357 s each on 16 vCPUs (AMD EPYC, Intel Xeon).", "r²SCAN optical spectrum in VASP, 4 runs (98 to 102 atoms): 729 to 1,214 s each on 16 vCPUs (AMD EPYC, Intel Xeon)."]}